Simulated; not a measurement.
{"formula": "MnFeSn4", "space_group": "I4/mcm", "property": "orbital make-up of the electronic states", "method": {"name": "r²SCAN, with Löwdin's projections of the states", "program": "our DFT code", "known_error": "In our tests on 61 crystals, our DFT code and VASP agreed within 0.05 eV on a centre and 1 point on a share nine times in ten, but another choice of orbitals often changes a share by 10 to 60% of itself, and typically moves a centre by 0.1 eV, or by 0.3 for an early metal's d and 0.7 for a metal's p."}, "notes": ["Our DFT code projects the states on free atoms' orbitals, made orthogonal by Löwdin's method, and our own script averages over energy, so counts and shares are approximate.", "A shell's centre is the mean energy of the middle 80% of its filled states, over all its element's atoms, and its marks are the means around their 10% and 90% points. Its count includes its share of the bonds, so a formally empty shell has one too.", "Energies are from the Fermi level, and states are counted down to −12 eV, or −17 for Sn 5s and Sn 5p. A shell may have gaps between its marks, so its centre is a mean and needn't be a level. Weight in a distant band can pull a mark far out, and the centre too.", "Densities of states are of both spins, and are converged to about 5%, except beside narrow peaks and in dips. Those at the Fermi level are averaged over about 0.1 eV, so beside a steep edge they take in its tail.", "The rest of the states lies in shells that aren't named, such as most elements' outer s, or in no orbital, as between the atoms. Most metals' empty p shells aren't projected on, so their neighbours' counts and shares take in part of that weight.", "These states are calculated without spin–orbit coupling, which would split Sn 5p.", "The remaining notes are on the crystal's structure and ground state.", "r²SCAN puts the magnetic metals Cr, Fe and Co too low in energy beside many of their compounds, so one that has been made can seem unstable, most of all where that element is among its competing phases. r²SCAN puts grey tin, the reference for Sn, about 0.1 eV per atom too far below white tin, the metal (against the real difference in Mehl et al., arXiv:2010.07168). So a metal's formation energy can be about 0.1 eV too high for each Sn atom, as our fit to measured intermetallics also finds, with a wide scatter. That changes its energy above the hull only where elemental Sn is a competing phase.", "r²SCAN can give a metal moments that are too large, or that the real one lacks, and can choose the wrong order."], "caution": "The crystal's structure or ground state is in some doubt; see the notes after the results.", "structure": {"cell": {"a": 6.628, "c": 11.24}, "sites": [["Mn", "4c", 0, 0, 0], ["Fe", "4a", 0, 0, 0.25], ["Sn", "16l", 0.1597, 0.6597, 0.1345]], "relaxed_in": "r²SCAN", "starting_structure": "a calculated one from the Alexandria database"}, "values": {"filled_shells": {"Mn 3d": {"electrons_per_atom": 5.6, "centre_eV": -3.2, "lower_mark_eV": -4.5, "upper_mark_eV": -1.2}, "Fe 3d": {"electrons_per_atom": 6.9, "centre_eV": -2.4, "lower_mark_eV": -4.1, "upper_mark_eV": -0.7}, "Sn 5s": {"electrons_per_atom": 1.5, "centre_eV": -7.35, "lower_mark_eV": -10.6, "upper_mark_eV": -2.5}, "Sn 5p": {"electrons_per_atom": 2.7, "centre_eV": -3.63, "lower_mark_eV": -8.5, "upper_mark_eV": -0.9}}, "states_at_the_fermi_level_per_eV_per_atom": 0.27, "mean_states_per_eV_per_atom_in_ranges_from_the_fermi_level": {"−1.5 to 0 eV": 0.6, "−0.3 to 0 eV": 0.3, "0 to 0.3 eV": 0.33, "0 to 1.5 eV": 0.62}, "shares_at_the_fermi_level_percent": {"Sn 5p": 42, "Fe 3d": 24, "Mn 3d": 17, "Sn 5s": 11, "the rest": 7}, "states_at_the_fermi_level_per_eV_per_atom_of_its_element": {"Mn 3d": 0.27, "Fe 3d": 0.38, "Sn 5s": 0.045, "Sn 5p": 0.17}}, "ground_state": {"method": "r²SCAN", "program": "our DFT code", "energy_above_hull_meV_per_atom": 93, "magnetic_order": "antiferromagnetic"}, "notes_on_the_results": {"notes": ["Within 1.5 eV of the Fermi level the density of states, per eV and atom and averaged over about 0.1 eV, is highest (0.91) at +1.10 eV. Within 1.5 eV of the Fermi level it is lowest (0.25) at −0.05 eV.", "The remaining notes are on the crystal's structure and ground state.", "Another structure of this formula, one from the Materials Project in space group I422, lies 5 meV per atom below the crystal.", "In its magnetic order, a distortion strains the crystal by up to 0.3% and shifts atoms by up to 0.02 Å, which is averaged out in the structure that is given."]}, "run_times": {"this_property": ["Our DFT code, r²SCAN single point with density of states (24 atoms, 100 k-points, 567-point k-mesh for the density of states, spin-polarised): 2.0 min on 16 vCPUs (AMD EPYC)."]}}